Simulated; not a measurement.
{"formula": "La3FeSi3", "space_group": "C2/m", "property": "orbital make-up of the electronic states", "method": {"name": "r²SCAN, with Löwdin's projections of the states", "program": "our DFT code", "known_error": "In our tests on 61 crystals, our DFT code and VASP agreed within 0.05 eV on a centre and 1 point on a share nine times in ten, but another choice of orbitals often changes a share by 10 to 60% of itself, and typically moves a centre by 0.1 eV, or by 0.3 for an early metal's d and 0.7 for a metal's p."}, "notes": ["Our DFT code projects the states on free atoms' orbitals, made orthogonal by Löwdin's method, and our own script averages over energy, so counts and shares are approximate.", "A shell's centre is the mean energy of the middle 80% of its filled states, over all its element's atoms, and its marks are the means around their 10% and 90% points. Its count includes its share of the bonds, so a formally empty shell has one too.", "Energies are from the Fermi level, and states are counted down to −12 eV, or −17 for La 5d and Si 3p. A shell may have gaps between its marks, so its centre is a mean and needn't be a level. Weight in a distant band can pull a mark far out, and the centre too.", "Densities of states are of both spins, and are converged to about 5%, except beside narrow peaks and in dips. Those at the Fermi level are averaged over about 0.1 eV, so beside a steep edge they take in its tail.", "The rest of the states lies in shells that aren't named, such as most elements' outer s, or in no orbital, as between the atoms. Most metals' empty p shells aren't projected on, so their neighbours' counts and shares take in part of that weight.", "The d shell of La is wide enough to take in part of the neighbours' states, so its weight in the filled states and at the Fermi level can be too high.", "The f shell of La is empty in the free atom, so its count is mixed in from other states, and its weight in the filled states and at the Fermi level depends much on the projection.", "The remaining notes are on the crystal's structure and ground state.", "r²SCAN puts the magnetic metals Cr, Fe and Co too low in energy beside many of their compounds, so one that has been made can seem unstable, most of all where that element is among its competing phases.", "r²SCAN can give a metal moments that are too large, or that the real one lacks, and can choose the wrong order."], "caution": "The crystal's structure or ground state is in some doubt; see the notes after the results.", "structure": {"cell": {"a": 11.515, "b": 4.362, "c": 14.2, "beta": 111.18}, "sites": [["La", "4i", 0.0251, 0, 0.3832], ["La", "4i", 0.1075, 0, 0.9206], ["La", "4i", 0.248, 0, 0.2262], ["Fe", "4i", 0.2637, 0, 0.5935], ["Si", "4i", 0.3342, 0, 0.4521], ["Si", "4i", 0.4036, 0, 0.9247], ["Si", "4i", 0.4437, 0, 0.762]], "relaxed_in": "r²SCAN", "starting_structure": "a guess, made by putting other elements into another crystal's structure, and relaxing or resizing it with learned potentials"}, "values": {"filled_shells": {"La 5d": {"electrons_per_atom": 2.3, "centre_eV": -2.08, "lower_mark_eV": -6.6, "upper_mark_eV": -0.4}, "La 4f": {"electrons_per_atom": 0.2, "centre_eV": -1.6, "lower_mark_eV": -4.7, "upper_mark_eV": -0.3}, "Fe 3d": {"electrons_per_atom": 6.7, "centre_eV": -2.62, "lower_mark_eV": -4.0, "upper_mark_eV": -0.6}, "Si 3p": {"electrons_per_atom": 2.9, "centre_eV": -2.48, "lower_mark_eV": -5.2, "upper_mark_eV": -1.0}}, "states_at_the_fermi_level_per_eV_per_atom": 0.49, "mean_states_per_eV_per_atom_in_ranges_from_the_fermi_level": {"−1.5 to 0 eV": 0.69, "−0.3 to 0 eV": 0.48, "0 to 0.3 eV": 0.66, "0 to 1.5 eV": 0.81}, "shares_at_the_fermi_level_percent": {"La 5d": 47, "Fe 3d": 28, "Si 3p": 12, "La 4f": 5, "the rest": 8}, "states_at_the_fermi_level_per_eV_per_atom_of_its_element": {"La 5d": 0.53, "La 4f": 0.058, "Fe 3d": 0.95, "Si 3p": 0.14}}, "ground_state": {"method": "r²SCAN", "program": "our DFT code", "energy_above_hull_meV_per_atom": 54, "magnetic_order": "antiferromagnetic"}, "notes_on_the_results": {"notes": ["Within 1.5 eV of the Fermi level the density of states, per eV and atom and averaged over about 0.1 eV, is highest (1.14) at the upper end of that range. Within 1.5 eV of the Fermi level it is lowest (0.47) at −0.05 eV.", "The remaining notes are on the crystal's structure and ground state.", "A non-collinear magnetic order, of which none was calculated, is likely to be lower.", "In its magnetic order, a distortion strains the crystal by up to 0.3% and shifts atoms by up to 0.05 Å, which is averaged out in the structure that is given."]}, "run_times": {"this_property": ["Our DFT code, r²SCAN single point with density of states (28 atoms, 90 k-points, 480-point k-mesh for the density of states, spin-polarised): 18 min on 16 vCPUs (Intel Xeon)."]}}